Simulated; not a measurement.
{"formula": "Na3Li3Cr2F12", "space_group": "Ia-3d", "property": "orbital make-up of the electronic states", "method": {"name": "r²SCAN+U (U = 1 eV on Cr), with Löwdin's projections of the states", "program": "our DFT code", "known_error": "In our tests on eleven compounds of Cr to Ni, VASP's U, which acts on other orbitals than our DFT code's, gave the d states 1 to 9 points more of the valence edge, in one made the lowest empty state another band's, and moved the d states' centre up by up to 0.4 eV and the anion's p down by up to 0.6 in the five where those were compared, while another choice of orbitals often changes a share by 10 to 60% of itself."}, "notes": ["Our DFT code projects the states on free atoms' orbitals, made orthogonal by Löwdin's method, and our own script averages over energy, so counts and shares are approximate.", "A shell's centre is the mean energy of the middle 80% of its filled states, over all its element's atoms, and its marks are the means around their 10% and 90% points. Its count includes its share of the bonds, so a formally empty shell has one too.", "What a shell has below the lowest energy that is counted, as in the 2s bands of N, O and F, is left out, so its count can be short.", "Energies are from the valence-band top, and states are counted down to −12 eV. A shell may have gaps between its marks, so its centre is a mean and needn't be a level. Weight in a distant band can pull a mark far out, and the centre too.", "The U lowers the filled states of the shell that it acts on and raises the empty ones, so these figures depend on its size.", "The shares of the highest filled and the lowest empty state are means over any states that are degenerate with them. Those within 0.3 eV can differ, since a flatter band nearby can outweigh that state.", "The rest of the states lies in shells that aren't named, such as most elements' outer s, or in no orbital, as between the atoms. Most metals' empty p shells aren't projected on, so their neighbours' counts and shares take in part of that weight.", "The remaining notes are on the crystal's structure and ground state.", "In our tests on five chlorides and bromides, the gap in r²SCAN with a U was up to 1.5 eV too narrow. We have tested no fluoride, whose gap may be several eV too narrow.", "r²SCAN+U can choose the wrong magnetic order, or give one to a crystal that really has none."], "caution": "The crystal's structure or ground state is in some doubt; see the notes after the results.", "structure": {"cell": {"a": 12.245}, "sites": [["Na", "24c", 0.125, 0, 0.25], ["Li", "24d", 0.375, 0, 0.25], ["Cr", "16a", 0, 0, 0], ["F", "96h", 0.03, 0.0496, 0.6453]], "relaxed_in": "r²SCAN+U (U = 1 eV on Cr)", "starting_structure": "a calculated one from the Materials Project"}, "values": {"filled_shells": {"Cr 3d": {"electrons_per_atom": 3.9, "centre_eV": -1.98, "lower_mark_eV": -4.9, "upper_mark_eV": 0.0}, "F 2p": {"electrons_per_atom": 5.7, "centre_eV": -3.53, "lower_mark_eV": -4.8, "upper_mark_eV": -2.5}}, "shares_within_0.3_eV_of_the_valence_band_top_percent": {"Cr 3d": 71, "F 2p": 25, "the rest": 4}, "shares_within_0.3_eV_of_the_conduction_band_bottom_percent": {"Cr 3d": 74, "F 2p": 20, "the rest": 7}, "shares_of_the_highest_filled_state_percent": {"Cr 3d": 69, "F 2p": 29, "the rest": 2}, "shares_of_the_lowest_empty_state_percent": {"Cr 3d": 75, "F 2p": 18, "the rest": 7}, "other_spins_edge_below_the_valence_band_top_eV": 2.26, "other_spins_edge_above_the_conduction_band_bottom_eV": 0.84, "top_and_bottom_have_opposite_spins": false}, "ground_state": {"method": "r²SCAN+U", "program": "our DFT code", "energy_above_hull_meV_per_atom": 0, "magnetic_order": "ferromagnetic", "kind_of_order_is_decided_in_this_method": false}, "notes_on_the_results": {"notes": ["The remaining notes are on the crystal's structure and ground state.", "The magnetic order is undecided, since the lowest states are too close to rank with confidence.", "The gap depends on the order: in r²SCAN+U and on the same k-points, another state, with opposed spins and no net moment, has a gap that is 0.12 eV wider."]}, "run_times": {"this_property": ["Our DFT code, r²SCAN+U single point with density of states (80 atoms, 3×3×3 k-mesh, 7×7×7 k-mesh for the density of states, spin-polarised): 3.4 min on 16 vCPUs (AMD EPYC)."]}}